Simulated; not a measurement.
{"formula": "Cs4SeF2", "space_group": "Cmcm", "property": "effective masses", "method": {"name": "r²SCAN+rVV10 without spin–orbit coupling or phonons, as the bare bands' conductivity masses, averaged over each edge's carriers at 300 K", "program": "The DFT code and BoltzTraP2 26.3.1", "known_error": "We have no test on bands as narrow as its holes', whose masses depend strongly on the functional, and whose real carriers often hop as small polarons, while in our tests the electrons' masses of 12 semiconductors were 8% off HSE06's."}, "notes": ["A carrier's mass is the harmonic mean over directions.", "The distance to the next band is the least at one k-point, among the states within 0.1 eV of the edge.", "Values are capped at 50 mₑ. A heavier mass is only rough, and the interpolation's noise can make it far too light.", "Coordinates of k are in the reciprocal axes of the conventional cell.", "The remaining notes are on the crystal's structure and ground state.", "The gap in r²SCAN+rVV10 is typically 20 to 30% too narrow, by our tests."], "structure": {"cell": {"a": 4.701, "b": 13.563, "c": 14.697}, "sites": [["Cs", "4a", 0, 0, 0], ["Cs", "4c", 0, 0.4258, 0.25], ["Cs", "8f", 0, 0.269, 0.6098], ["Se", "4c", 0, 0.1109, 0.25], ["F", "8f", 0, 0.3708, 0.0576]], "relaxed_in": "r²SCAN+rVV10", "starting_structure": "a calculated one from the Alexandria database"}, "values": {"electron_mass_mₑ": 0.44, "electron_masses_by_direction_mₑ": {"along a": 0.42, "along c": 0.42, "along b": 0.48}, "electron_density_of_states_mass_mₑ": 0.42, "effective_density_of_conduction_states_at_300_K_per_cm3": 6.9e+18, "conduction_bottom_at": "Γ", "distance_to_the_next_conduction_band_eV": 0.48, "hole_mass_mₑ": 3.6, "hole_masses_by_direction_mₑ": {"along a": 1.3, "along b": 28, "along c": "over 50"}, "hole_density_of_states_mass_mₑ": 7.4, "effective_density_of_valence_states_at_300_K_per_cm3": 5e+20, "valence_top_at": "zone-boundary point k = (0, 1, 0)", "distance_to_the_next_valence_band_eV": 0.0}, "ground_state": {"method": "r²SCAN+rVV10", "program": "dft", "energy_above_hull_meV_per_atom": 43, "magnetic_order": "none"}, "notes_on_the_results": {"notes": ["Holes, whose edge lies at the zone-boundary point k = (0, 1, 0): 1.29 mₑ along a, 27.8 along b and 57 along c, with a harmonic mean of 3.61. Their density-of-states mass, with all bands and valleys, is 7.39 mₑ. At the edge's own wavevector, the next band lies 0.01 eV lower. Among the states within 0.1 eV of the edge, that vertical distance falls to zero."]}, "run_times": {"this_property": ["r²SCAN+rVV10 single point with band energies, 6 runs (14 atoms, 24 k-points): from 9 s (bands at 30 k-points) to 26 s (bands at 320 k-points) on 16 vCPUs (Intel Xeon), summing to 1.8 min.", "r²SCAN+rVV10 single point with band energies (14 atoms, 24 k-points, bands at 1 k-point): 17 s on 4 vCPUs (Intel Xeon).", "BoltzTraP2, band interpolation and Boltzmann transport (14 atoms, 8 bands, 336 irreducible k-points): 11 s on 4 vCPUs (Intel Xeon).", "Together these used 30 vCPU-minutes."]}}